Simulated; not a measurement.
{"formula": "CsBr", "space_group": "Fm-3m", "property": "band gap under pressure", "method": {"name": "r²SCAN+rVV10, from cells of slightly less and more volume with the shape and atoms relaxed, at 0 K", "program": "dft", "known_error": "In our tests of r²SCAN on nine mostly stiff crystals without moments, the gap's dE/d ln V was on average 1.0 eV from the measured one and its dE/dP 7 meV per GPa, though a soft crystal's error per GPa can be many times that."}, "notes": ["The remaining notes are on the crystal's structure and ground state.", "The gap of a halide in r²SCAN+rVV10 is typically 25 to 35% too narrow, by our tests."], "structure": {"cell": {"a": 7.223}, "sites": [["Cs", "4a", 0, 0, 0], ["Br", "4b", 0.5, 0.5, 0.5]], "relaxed_in": "r²SCAN+rVV10", "starting_structure": "a calculated one from the Materials Project"}, "values": {"gap_slope_with_pressure_meV_per_GPa": 192, "gap_slope_with_log_volume_eV": -2.66, "least_direct_gap_slope_with_log_volume_eV": -2.66, "hydrostatic_bulk_modulus_GPa": 13.9}, "measured": ["Measured on CsBr (cesium chloride, Pm-3m): bulk modulus 15.93 GPa (single crystal, from stiffness constants).", "Measured on CsBr (Pm-3m): bulk modulus 15.8 GPa.", "Measured on CsBr (CsCl structure, Pm-3m): bulk modulus 15.93 GPa (293 K, adiabatic, ultrasonic pulse).", "Measured on CsBr (CsCl structure, Pm-3m): pressure slope of the gap 150 meV/GPa (from exciton energy shift)."], "ground_state": {"method": "r²SCAN+rVV10", "program": "dft", "energy_above_hull_meV_per_atom": 42, "band_gap_eV": 4.87, "magnetic_order": "none"}, "notes_on_the_results": {"notes": ["With 2% less and more volume (steps of 0.02 in ln V), and the shape and atoms relaxed, the pressure changes by +0.29 and −0.26 GPa, which is a bulk modulus of 13.9 GPa.", "The r²SCAN+rVV10 gap changes by +54 meV when squeezed and by −52 meV when stretched, so dE/d ln V is −2.66 eV and dE/dP is 191.9 meV per GPa.", "The gap stays direct, so the least direct gap has nearly the same slope.", "The remaining notes are on the crystal's structure and ground state.", "The crystal lies 42 meV per atom above another structure of this formula, a measured one (COD 9008788) in space group Pm-3m."]}, "run_times": {"this_property": ["r²SCAN+rVV10 relaxation in a fixed cell, 3 runs (2 atoms, 432 k-points, 1 step): 6 s each on 4 vCPUs (AMD EPYC), summing to 18 s.", "r²SCAN+rVV10 single point with band energies, 3 runs (2 atoms, 5×5×5 k-mesh, bands at 20 k-points): 5 to 6 s each on 4 vCPUs (AMD EPYC), summing to 16 s.", "Together these used 2.3 vCPU-minutes."]}}